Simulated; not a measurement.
{"formula": "Rh5IrGa6", "space_group": "Immm", "property": "relaxed structure and formation energy", "method": {"name": "r²SCAN", "program": "dft", "known_error": "On alloys and other crystals with few anions or none in our tests, it missed measured formation enthalpies by 0.05 eV per atom and volumes by 1.5% on average. Its competing phases and elements may have used any of our builds. Put on one zero, their energies agreed within 0.13 meV per atom in nine of ten, but about one magnetic run in fifty ended in another state."}, "notes": ["A learned potential took the relaxation's first steps, and DFT finished it. No distortion of lower symmetry was looked for, except any that an order of spins or orbitals brings, so the crystal may be unstable against one.", "The values with spin–orbit coupling rest on a further run, with no atom moved. All the others leave it out.", "The hull is built from a list of measured and predicted phases of these elements, in the same method. Most of those were relaxed by a learned potential and then loosely by DFT, which in a few left the potential's cell as it was.", "In our tests the cohesive energies of 22 transition metals missed by 0.4 eV per atom on average, and a compound carries its elements' errors in proportion.", "The states at the Fermi level are averaged over about 0.1 eV.", "A label such as Rh1 counts that element's sites, in the structure's order.", "The formation energy is relative to fcc Rh, fcc Ir and α-Ga.", "Our list of phases has no other structure of this formula, so none was compared."], "structure": {"cell": {"a": 4.257, "b": 6, "c": 12.771}, "sites": [["Rh", "2a", 0, 0, 0], ["Rh", "4i", 0, 0, 0.334], ["Rh", "4j", 0.5, 0, 0.1675], ["Ir", "2d", 0.5, 0, 0.5], ["Ga", "4h", 0, 0.252, 0.5], ["Ga", "8l", 0, 0.249, 0.1672]], "relaxed_in": "r²SCAN", "before_relaxation": {"source": "a calculated one from the Alexandria database", "space_group": "Immm", "cell": {"a": 4.298, "b": 6.074, "c": 12.936}, "sites": [["Rh", "2a", 0, 0, 0], ["Rh", "4i", 0, 0, 0.3338], ["Rh", "4j", 0.5, 0, 0.1674], ["Ir", "2d", 0.5, 0, 0.5], ["Ga", "4h", 0, 0.2514, 0.5], ["Ga", "8l", 0, 0.2493, 0.167]]}}, "values": {"formation_energy_eV_per_atom": -0.681, "energy_above_hull_meV_per_atom": 0, "cohesive_energy_eV_per_atom": 4.96, "band_gap_eV": 0.0, "states_at_fermi_level_per_eV_per_atom": 0.36, "unenhanced_sommerfeld_coefficient_mJ_per_K2_per_mol_of_atoms": 0.85, "density_g_per_cm3": 11.46, "volume_Å3_per_atom": 13.59, "magnetic_order": "none", "formation_energy_with_spin_orbit_eV_per_atom": -0.674, "band_gap_with_spin_orbit_eV": 0.0, "states_at_fermi_level_with_spin_orbit_per_eV_per_atom": 0.36, "dimensions_of_bonding": 3, "is_polar": false, "nearest_neighbours_Å": {"Rh–Ga": 2.59, "Ir–Ga": 2.61}, "neighbours": {"Rh1": "8 Ga (4 at 2.60 and 4 at 2.61 Å), 2 Ir at 3.00 Å and 4 Rh at 3.02 Å", "Rh2": "8 Ga (4 at 2.60 and 4 at 2.61 Å), 4 Rh (2 at 3.00 and 2 at 3.01 Å) and 2 Ir at 3.00 Å", "Rh3": "8 Ga (2 at 2.59, 4 at 2.60 and 2 at 2.61 Å) and 6 Rh (2 at 3.00, 2 at 3.01 and 2 at 3.02 Å)", "Ir": "8 Ga at 2.61 Å and 6 Rh at 3.00 Å", "Ga1": "6 Rh (4 at 2.60 and 2 at 2.61 Å), 2 Ir at 2.61 Å and 6 Ga (1 at 2.98, 4 at 3.01 and 1 at 3.02 Å)", "Ga2": "7 Rh (1 at 2.59, 3 at 2.60 and 3 at 2.61 Å), 1 Ir at 2.61 Å and 6 Ga (1 at 2.99, 2 at 3.00 and 3 at 3.01 Å)"}, "lowest_mixture_of_other_formulas": [{"formula": "RhGa", "space_group": "Pm-3m", "share_of_atoms": 0.667, "formation_energy_eV_per_atom": -0.727, "structure_is_from": "the Materials Project"}, {"formula": "RhIrGa2", "space_group": "Fm-3m", "share_of_atoms": 0.333, "formation_energy_eV_per_atom": -0.586, "structure_is_from": "the Materials Project"}], "energy_above_that_mixture_meV_per_atom": -1}, "notes_on_the_results": {"notes": ["The relaxed crystal is itself among the listed phases, one from Alexandria.", "No lower state came from starting with parallel spins."]}, "run_times": {"relaxation_and_ground_state": ["The learned potential PET-MAD, first guess at the structure, which DFT may not use (12 atoms): 10 s on 4 vCPUs (Intel Xeon).", "r²SCAN single point, 5 runs (12 atoms): from 9 s (192 k-points, light settings) to 22 s (540 k-points) on 4 vCPUs (AMD EPYC), summing to 81 s.", "r²SCAN relaxation (12 atoms, 240 k-points, 5 steps): 10 s on 16 vCPUs (AMD EPYC).", "r²SCAN single point with band energies (12 atoms, 243 k-points, bands at 210 k-points): 12 s on 16 vCPUs (AMD EPYC).", "r²SCAN single point with density of states (12 atoms, 135 k-points, 1,080-point k-mesh for the density of states): 13 s on 16 vCPUs (AMD EPYC).", "r²SCAN+SOC single point with density of states (12 atoms, 135 k-points, 1,080-point k-mesh for the density of states): 36 s on 16 vCPUs (AMD EPYC).", "Together these used 25 vCPU-minutes."]}}